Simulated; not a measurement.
{"formula": "InAlP2", "space_group": "I-42d", "property": "self-trapping of a carrier as a small polaron", "of": {"carrier": "electron"}, "method": {"name": "r²SCAN supercell at one k-point, searched from several distortions in PBEsol, with the carrier's self-interaction avoided by taking its energy from an orbital of the distorted, neutral cell and its forces from a run with a twentieth of it", "program": "VASP 6.6.1, with our DFT code for the permittivities", "known_error": "In 34 cases in oxides and halides, of which only three were free holes, it agreed with measurement on whether a carrier traps itself."}, "notes": ["A starting distortion around a single atom was calculated for In, and for no other element.", "The remaining notes are on the crystal's structure and ground state.", "The gap in r²SCAN is typically 20 to 30% too narrow, by our tests."], "structure": {"cell": {"a": 5.691, "c": 11.327}, "sites": [["In", "4a", 0, 0, 0], ["Al", "4b", 0, 0, 0.5], ["P", "8d", 0.2773, 0.25, 0.125]], "relaxed_in": "r²SCAN", "starting_structure": "a calculated one from the Alexandria database"}, "values": {"trapping_energy_eV": 0.0}, "ground_state": {"method": "r²SCAN", "program": "our DFT code", "energy_above_hull_meV_per_atom": 0, "magnetic_order": "none"}, "notes_on_the_results": {"notes": ["The supercell has 48 atoms, and its images lie 10.6 Å apart. In that cell, at one mean-value k-point, away from Γ, VASP relaxed two starting distortions with PBEsol, in which none bound the electron, and then the likeliest of them with r²SCAN. In r²SCAN, at that k-point, the undistorted cell's lowest empty orbital is 57% on In, 29% on P and 14% on Al, counting only what lies within spheres about the atoms, which would miss much of it if it is s-like.", "No self-trapped electron was found. From the likeliest starting structure it spread too far to count as localised in both functionals, even when the forces that it exerts on the atoms were artificially increased. So the trapping energy is given as 0. A large polaron, wider than the cell, isn't ruled out."]}, "run_times": {"this_property": ["Our DFT code, r²SCAN single point (8 atoms, 75 k-points): 5 s on 4 vCPUs (AMD EPYC).", "Our DFT code, r²SCAN DFPT Γ-point phonons, permittivity and Born charges with their ground state (8 atoms, 75 k-points, 7×7×7 k-mesh for the density and further k-points of its own for the field's response): 26 s on 16 vCPUs (AMD EPYC).", "pydefect, finite-size charge corrections: 2 s on 4 vCPUs (AMD EPYC)."]}}